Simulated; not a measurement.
{"formula": "Ta3Nb2Au", "space_group": "P4/mmm", "property": "orbital make-up of the electronic states", "method": {"name": "r²SCAN, with Löwdin's projections of the states", "program": "our DFT code", "known_error": "In our tests on 61 crystals, our DFT code and VASP agreed within 0.05 eV on a centre and 1 point on a share nine times in ten, but another choice of orbitals often changes a share by 10 to 60% of itself, and typically moves a centre by 0.1 eV, or by 0.3 for an early metal's d and 0.7 for a metal's p."}, "notes": ["Our DFT code projects the states on free atoms' orbitals, made orthogonal by Löwdin's method, and our own script averages over energy, so counts and shares are approximate.", "A shell's centre is the mean energy of the middle 80% of its filled states, over all its element's atoms, and its marks are the means around their 10% and 90% points. Its count includes its share of the bonds, so a formally empty shell has one too.", "Energies are from the Fermi level, and states are counted down to −12 eV, or −17 for Ta 5d and Nb 4d. A shell may have gaps between its marks, so its centre is a mean and needn't be a level. Weight in a distant band can pull a mark far out, and the centre too.", "Densities of states are of both spins, and are converged to about 5%, except beside narrow peaks and in dips. Those at the Fermi level are averaged over about 0.1 eV, so beside a steep edge they take in its tail.", "The rest of the states lies in shells that aren't named, such as most elements' outer s, or in no orbital, as between the atoms. Most metals' empty p shells aren't projected on, so their neighbours' counts and shares take in part of that weight.", "These states are calculated without spin–orbit coupling, which would split Au 5d and Ta 5d."], "values": {"filled_shells": {"Ta 5d": {"electrons_per_atom": 3.9, "centre_eV": -1.94, "lower_mark_eV": -4.9, "upper_mark_eV": -0.4}, "Nb 4d": {"electrons_per_atom": 4.4, "centre_eV": -1.86, "lower_mark_eV": -3.8, "upper_mark_eV": -0.5}, "Au 5d": {"electrons_per_atom": 9.4, "centre_eV": -5.63, "lower_mark_eV": -6.5, "upper_mark_eV": -3.5}}, "states_at_the_fermi_level_per_eV_per_atom": 0.83, "mean_states_per_eV_per_atom_in_ranges_from_the_fermi_level": {"−1.5 to 0 eV": 1.16, "−0.3 to 0 eV": 0.87, "0 to 0.3 eV": 0.97, "0 to 1.5 eV": 0.65}, "shares_at_the_fermi_level_percent": {"Ta 5d": 51, "Nb 4d": 29, "Au 5d": 4, "the rest": 17}, "states_at_the_fermi_level_per_eV_per_atom_of_its_element": {"Ta 5d": 0.84, "Nb 4d": 0.71, "Au 5d": 0.18}}, "structure": {"cell": {"a": 3.354, "c": 9.531}, "sites": [["Ta", "1a", 0, 0, 0], ["Ta", "2g", 0, 0, 0.3289], ["Nb", "2h", 0.5, 0.5, 0.171], ["Au", "1d", 0.5, 0.5, 0.5]], "relaxed_in": "r²SCAN", "starting_structure": "a calculated one from the Alexandria database"}, "ground_state": {"method": "r²SCAN", "program": "our DFT code", "energy_above_hull_meV_per_atom": 63, "magnetic_order": "none"}, "notes_on_the_results": {"notes": ["Within 1.5 eV of the Fermi level the density of states, per eV and atom and averaged over about 0.1 eV, is highest (1.44) at −1.40 eV. Within 1.5 eV of the Fermi level it is lowest (0.38) at +0.85 eV."]}, "run_times": {"this_property": ["Our DFT code, r²SCAN single point with density of states (6 atoms, 484 k-points, 2,800-point k-mesh for the density of states): 37 s on 4 vCPUs (AMD EPYC)."]}}